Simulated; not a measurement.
{"formula": "BaY4S6", "space_group": "Cmcm", "property": "electric field gradients and quadrupole couplings", "method": {"name": "r²SCAN", "program": "dft", "known_error": "In our tests on 74 crystals, 83 quadrupole couplings of various elements lay typically 10% from the measured ones, and within 25% four times in five, though small ones can be far off."}, "notes": ["The gradients are for atoms at rest. Vzz is the tensor's principal value of largest size. A coupling is the size of eQVzz/h, for the isotope's tabulated quadrupole moment Q (Stone, IAEA, INDC(NDS)-0833, 2021). A site's number counts its element's sites in the structure's order."], "caution": "Some of these results are doubtful; see the notes after them.", "structure": {"cell": {"a": 3.987, "b": 13.022, "c": 20.404}, "sites": [["Ba", "4c", 0, 0.159, 0.25], ["Y", "8f", 0, 0.0952, 0.627], ["Y", "8f", 0, 0.3627, 0.5398], ["S", "4a", 0, 0, 0], ["S", "4c", 0, 0.8385, 0.25], ["S", "8f", 0, 0.2696, 0.0848], ["S", "8f", 0, 0.4602, 0.656]], "relaxed_in": "r²SCAN", "starting_structure": "a calculated one from the Alexandria database"}, "values": {"sites": {"Ba": {"Vzz_1e21_V_per_m2": 7.87, "asymmetry": 0.22, "isotope": "137Ba", "quadrupole_coupling_size_MHz": 44.9, "highest_NQR_line_MHz": 22.6}, "Y1": {"Vzz_1e21_V_per_m2": 1.05, "asymmetry": 0.62}, "Y2": {"Vzz_1e21_V_per_m2": -4.28, "asymmetry": 0.16}, "S1": {"Vzz_1e21_V_per_m2": -0.99, "asymmetry": 0.94, "Vzz_axis": "at 60° to its shortest bond (to Y)", "isotope": "33S", "quadrupole_coupling_size_MHz": 1.67, "highest_NQR_line_MHz": 0.948}, "S2": {"Vzz_1e21_V_per_m2": -2.16, "asymmetry": 0.63, "Vzz_axis": "along a", "isotope": "33S", "quadrupole_coupling_size_MHz": 3.62, "highest_NQR_line_MHz": 1.93}, "S3": {"Vzz_1e21_V_per_m2": 0.65, "asymmetry": 0.58, "Vzz_axis": "along a", "isotope": "33S", "quadrupole_coupling_size_MHz": 1.09, "highest_NQR_line_MHz": 0.573}, "S4": {"Vzz_1e21_V_per_m2": -1.38, "asymmetry": 0.18, "Vzz_axis": "towards a neighbouring Y", "isotope": "33S", "quadrupole_coupling_size_MHz": 2.31, "highest_NQR_line_MHz": 1.16}}}, "ground_state": {"method": "r²SCAN", "program": "dft", "energy_above_hull_meV_per_atom": 25, "magnetic_order": "none"}, "notes_on_the_results": {"notes": ["At S3, a coarser mesh of k-points changes the gradient by 7%.", "By Löwdin's projections, S1's p orbital along the axis of Vzz holds 1.60 electrons, and the two across it 1.59 each on average; S2's p orbital along the axis of Vzz holds 1.64 electrons, and the two across it 1.58 each on average; S4's p orbital along the axis of Vzz holds 1.62 electrons, and the two across it 1.59 each on average. These counts move charge from anions to cations, so they compare only between sites with like neighbours, and to about 0.03 electron. In our tests an imbalance of under 0.2 electron followed the gradient poorly.", "At Ba, Y1 and Y2, a coarser mesh of k-points may change the gradient by up to a quarter, or by 0.04 × 10²¹ V/m² where it is small.", "Where the asymmetry is near 1, Vzz's sign and axis say little."]}, "run_times": {"this_property": ["r²SCAN single point with electric field gradients, 2 runs (22 atoms): 14 s (216 k-points) and 28 s (384 k-points) on 16 vCPUs (AMD EPYC).", "r²SCAN single point (22 atoms, 216 k-points): 35 s on 16 vCPUs (AMD EPYC).", "Together these used 21 vCPU-minutes."]}}